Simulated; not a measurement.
{"formula": "CaGaTaO5", "space_group": "C2/c", "property": "effective masses", "method": {"name": "r²SCAN without spin–orbit coupling or phonons, as the bare bands' conductivity masses, averaged over each edge's carriers at 300 K", "program": "The DFT code and BoltzTraP2 26.3.1", "known_error": "In our tests against HSE06 with spin–orbit coupling, r²SCAN's mean masses were 8% off for the electrons of 12 semiconductors and 13% off for the holes of nine, which were mostly too light."}, "notes": ["A carrier's mass is the harmonic mean over directions.", "The distance to the next band is the least at one k-point, among the states within 0.1 eV of the edge.", "Spin–orbit coupling on its heavy atoms can change the masses markedly.", "Coordinates of k are in the reciprocal axes of the conventional cell.", "The remaining notes are on the crystal's structure and ground state.", "In a wide-gap oxide of Ti, V, Nb, Ta, Mo or W, the gap in r²SCAN is typically 0 to 15% below the measured edge of absorption, by our tests."], "structure": {"cell": {"a": 6.757, "b": 9.067, "c": 7.418, "beta": 114.16}, "sites": [["Ca", "4e", 0, 0.3301, 0.25], ["Ga", "4e", 0, 0.6839, 0.25], ["Ta", "4a", 0, 0, 0], ["O", "4e", 0, 0.0715, 0.25], ["O", "8f", 0.1056, 0.2021, 0.6054], ["O", "8f", 0.1934, 0.4467, 0.9189]], "relaxed_in": "r²SCAN", "starting_structure": "a calculated one from the Alexandria database"}, "values": {"electron_mass_mₑ": 0.88, "electron_masses_by_direction_mₑ": {"at 3° from c": 0.55, "at 3° from the normal to the bc plane": 1.1, "along b": 1.4}, "electron_density_of_states_mass_mₑ": 0.89, "effective_density_of_conduction_states_at_300_K_per_cm3": 2.1e+19, "conduction_bottom_at": "Γ", "distance_to_the_next_conduction_band_eV": 0.29, "hole_mass_mₑ": 3.0, "hole_masses_by_direction_mₑ": {"at 5° from [101]": 1.8, "at 11° from [10−1]": 3.4, "along b": 6.8}, "hole_density_of_states_mass_mₑ": 5.0, "effective_density_of_valence_states_at_300_K_per_cm3": 2.8e+20, "valence_top_at": "near k = (0.28, 0.03, −0.2)", "distance_to_the_next_valence_band_eV": 0.1}, "ground_state": {"method": "r²SCAN", "program": "dft", "energy_above_hull_meV_per_atom": 6, "magnetic_order": "none"}, "run_times": {"this_property": ["r²SCAN single point with band energies, 5 runs (16 atoms, 45 k-points): from 11 s (bands at 88 k-points) to 25 s (bands at 320 k-points) on 16 vCPUs (AMD EPYC), summing to 93 s.", "r²SCAN single point with band energies (16 atoms, 45 k-points, bands at 1 k-point): 8 s on 4 vCPUs (AMD EPYC).", "BoltzTraP2, band interpolation and Boltzmann transport (16 atoms, 7 bands, 604 irreducible k-points): 10 s on 4 vCPUs (AMD EPYC).", "Together these used 26 vCPU-minutes."]}}